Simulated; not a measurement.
{"formula": "LiPbLaSe3", "space_group": "P2_1/m", "property": "electric field gradients and quadrupole couplings", "method": {"name": "r²SCAN+rVV10", "program": "dft", "known_error": "In our tests on 74 crystals, 83 quadrupole couplings of various elements lay typically 10% from the measured ones, and within 25% four times in five, though small ones can be far off."}, "notes": ["The gradients are for atoms at rest. Vzz is the tensor's principal value of largest size. A coupling is the size of eQVzz/h, for the isotope's tabulated quadrupole moment Q (Stone, IAEA, INDC(NDS)-0833, 2021). A site's number counts its element's sites in the structure's order.", "Spin–orbit coupling is left out, which can move the gradients at and beside Pb. In our tests it moved some heavy elements' by next to nothing, and Bi's in Bi₂Se₃ by over half.", "We haven't compared a gradient at Pb with measurement, so the known error doesn't cover it."], "caution": "Some of these results are doubtful; see the notes after them.", "structure": {"cell": {"a": 8.867, "b": 4.124, "c": 9.072, "beta": 101.27}, "sites": [["Li", "2e", 0.0924, 0.25, 0.0905], ["Pb", "2e", 0.6565, 0.25, 0.6674], ["La", "2e", 0.1696, 0.25, 0.7232], ["Se", "2e", 0.095, 0.25, 0.3721], ["Se", "2e", 0.5961, 0.25, 0.3363], ["Se", "2e", 0.8018, 0.25, 0.0187]], "relaxed_in": "r²SCAN+rVV10", "starting_structure": "a calculated one from the Alexandria database"}, "values": {"sites": {"Li": {"Vzz_1e21_V_per_m2": 0.042, "asymmetry": 0.67, "isotope": "7Li", "quadrupole_coupling_size_MHz": 0.041, "highest_NQR_line_MHz": 0.022}, "Pb": {"Vzz_1e21_V_per_m2": -11.4, "asymmetry": 0.02}, "La": {"Vzz_1e21_V_per_m2": 5.27, "asymmetry": 0.87, "Vzz_axis": "at 48° to its shortest bond (to Se)", "isotope": "139La", "quadrupole_coupling_size_MHz": 26.2, "highest_NQR_line_MHz": 5.16}, "Se1": {"Vzz_1e21_V_per_m2": -7.38, "asymmetry": 0.8}, "Se2": {"Vzz_1e21_V_per_m2": 3.17, "asymmetry": 0.24}, "Se3": {"Vzz_1e21_V_per_m2": 5.47, "asymmetry": 0.96}}}, "ground_state": {"method": "r²SCAN+rVV10", "program": "dft", "energy_above_hull_meV_per_atom": 60, "magnetic_order": "none"}, "notes_on_the_results": {"notes": ["Where the asymmetry is near 1, Vzz's sign and axis say little.", "The remaining notes are on the crystal's structure and ground state.", "Spin–orbit coupling narrows the gap in r²SCAN+rVV10 little, if at all. In our tests on such compounds of Pb, Bi or Po, that gap was typically 20 to 30% narrower than HSE06's, which may itself be too wide."]}, "run_times": {"this_property": ["r²SCAN+rVV10 single point with electric field gradients (12 atoms, 120 k-points): 17 s on 16 vCPUs (Intel Xeon)."]}}